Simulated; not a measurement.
{"material": "amorphous In₄₄Zn₂₉Ga₂₇ oxide", "family": "amorphous oxide semiconductors", "design": {"base": "In", "second": "Ga", "second_percent": 27, "third": "Zn", "third_percent": 29, "fourth": null, "fourth_percent": 0}, "nominal_atomic_percent": {"Ga": 11.46, "In": 18.68, "O": 57.54, "Zn": 12.31}, "method": "The learned potential PET-MAD-S 1.6 cooled 6 melts of about 100 atoms (starting temperature 3100 to 3800 K) at 69 to 84 K/ps, with its pressure corrected to DFT's, to 45% of their starting temperature, and then to 300 K in a few ps. r²SCAN+rVV10 then relaxed each glass's atoms and volume at 0 K. Springs kept the hot anions from pairing. So fast a quench leaves more disorder than a real glass has, and the composition may really crystallise or unmix. VASP then calculated the cells in r²SCAN+rVV10 at one k-point, without spin. A cell counts as relaxed if no force is over 0.15 eV/Å. A learned potential proposes how the ions follow a strain or a field, and directions in which it slides are pinned. That can leave one cell's modulus a fifth too high. The moduli are Voigt's averages, an upper bound. Neighbours are counted within 1.32 times the cation's usual distance to its three nearest anions, and their means are over the cations. The mean bond length averages each kind of bond's median. The formation energy is from the elements' crystals and molecules, whose runs had their own cutoff and k-meshes, with no correction. The electrons' responses are plain r²SCAN's. ε∞ is from our DFT code, by perturbation theory on a 3×3×3 mesh, with the cells as VASP had relaxed them. The ions' part of κ is VASP's, with Born charges from a finite field at one k-point. The spectrum is VASP's, of independent electrons on a 3×3×3 mesh, with the empty bands raised by HSE06's shift. Tauc's line is fitted where α is 30,000 to 200,000 per cm, and no gap is given where it ends well below the cells' lowest transitions. The index is at 633 nm, from our DFT code's ε∞, with that spectrum's dispersion.", "check_against_measurements": {"summary": "Against measurements on dense films and bulk glasses of oxides and oxynitrides, this method's mean error, and its root-mean-square error in a change, were: density 1% low and 5% (45 cases); Young's modulus 18% low and 21% (29 cases); index 1% high and 3% (34 cases); dielectric constant κ 3% low and 37% (76 cases); Tauc gap 13% low and 23% (31 cases, and 1 with no value). Over amorphous materials of all sorts, they were 1% high and 2% for 50 bond lengths, and 1% high and 13% for 53 coordination numbers. No formation energy or thermal conductivity was compared. Those cases had ε∞ from VASP's finite field at one k-point, so the index and κ with our DFT code's ε∞ haven't been compared with measurements.", "properties": {"density": {"bar": "met", "least_change_taken_as_resolved": "12%"}, "Young's modulus": {"bar": "missed, with an error in a change of 21% (23% among films), against a bar of 11% and 64% for predicting no change", "least_change_taken_as_resolved": "26%"}, "refractive index": {"bar": "missed, with an error in a change of 4.1% among films, against a bar of 3.5% and 19% for predicting no change", "least_change_taken_as_resolved": "7%"}, "dielectric constant κ": {"bar": "missed, with an error in a change of 37% (45% among films), against a bar of 15% and 90% for predicting no change", "least_change_taken_as_resolved": "57%"}, "mean bond length": {"bar": "missed, with an error in a change of 2.7% among films, against a bar of 2% and 22% for predicting no change", "least_change_taken_as_resolved": "4%"}, "mean coordination number": {"bar": "missed, with an error in a change of 13% (15% among films), against a bar of 10% and 69% for predicting no change", "least_change_taken_as_resolved": "17%"}}}, "density_g_per_cm3": {"mean": 6.13, "standard_error": 0.04, "cells": 5}, "youngs_modulus_gpa": {"mean": 106.472, "standard_error": 1.734, "cells": 5}, "refractive_index": {"mean": 2.106, "standard_error": 0.005, "cells": 4}, "static_dielectric_constant": {"mean": 14.009, "standard_error": 0.189, "cells": 4}, "mean_coordination": {"mean": 4.948, "standard_error": 0.044, "cells": 5}, "mean_bond_length_angstrom": {"mean": 2.053, "standard_error": 0.006, "cells": 5}, "formation_energy_ev_per_atom": {"mean": -1.783, "standard_error": 0.005, "cells": 5}, "reuss_lower_bound_on_youngs_modulus_gpa": 99.905, "neighbours": {"Ga": {"O": {"number": 4.474, "median_distance_angstrom": 1.894}}, "In": {"O": {"number": 5.581, "median_distance_angstrom": 2.156}}, "O": {"Ga": {"number": 0.892, "median_distance_angstrom": 1.894}, "In": {"number": 1.815, "median_distance_angstrom": 2.156}, "Zn": {"number": 0.944, "median_distance_angstrom": 2.008}}, "Zn": {"O": {"number": 4.426, "median_distance_angstrom": 2.008}}}, "notes_on_the_results": {"remarks": ["Cell 6 gave no relaxation. The relaxation stalled.", "HSE06's highest filled and lowest empty levels at Γ, which may be a defect's, lie 2.28, 2.56, 2.39, 2.35 eV apart in the cells. It puts the six levels on each side of the gap 1.17 eV further apart, on average, than r²SCAN does.", "No Tauc gap is given, since the fitted line ends below the cells' lowest transitions.", "The cells' own indices are 2.107, 2.095, 2.102, 2.120, and those cells' mean density is 6.100 g/cm³."]}, "run_times": ["r²SCAN response to a field in our DFT code, 4 runs (99 to 101 atoms): 27 to 31 s each on one H100."]}